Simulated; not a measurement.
{"formula": "HgAl2Te4", "space_group": "I-4", "property": "large polarons", "method": {"name": "r²SCAN+rVV10, by Fröhlich's model and Feynman's solution of it, from the band masses, the Born charges and the vibrations at Γ, with the response to a field in r²SCAN", "program": "dft", "known_error": "In our tests on six simple semiconductors and halides, the electrons' coupling lay within 20% of the value that follows from measurements in five (listed by Devreese, arXiv:cond-mat/0004497) and was half of it in CuCl (whose measured phonon we took from memory), and holes, edges of d or f bands and compounds of Pb, Bi or Po weren't tested."}, "notes": ["Spin–orbit coupling is left out. Where an edge is made of the levels of Hg or Te, other than s levels, it can change that carrier's mass severalfold, and the other values change with the mass.", "Masses are in electron masses, at the polar phonons' energy from each band edge, and α is the Fröhlich coupling. The model leaves out short-range forces, which can trap a carrier whatever its α.", "Here k is in the reciprocal vectors of the cell that is given.", "The remaining notes are on the crystal's structure and ground state.", "The gap in r²SCAN+rVV10 is typically 20 to 30% too narrow, by our tests.", "With spin–orbit coupling a gap in r²SCAN+rVV10 is usually too narrow, so it needn't be nearer the real one than the gap without."], "caution": "Some of these results are doubtful; see the notes after them.", "values": {"electron_frohlich_coupling": null, "electron_polaron_binding_meV": null, "electron_polaron_mass_m_e": null, "hole_frohlich_coupling": null, "hole_polaron_binding_meV": null, "hole_polaron_mass_m_e": null, "mean_longitudinal_polar_phonon_meV": null}, "structure": {"cell": {"a": 6.176, "c": 11.795}, "sites": [["Hg", "2a", 0, 0, 0], ["Al", "2b", 0, 0, 0.5], ["Al", "2c", 0, 0.5, 0.25], ["Te", "8g", 0.2243, 0.2465, 0.6386]], "relaxed_in": "r²SCAN+rVV10", "starting_structure": "a calculated one from the Materials Project"}, "ground_state": {"method": "r²SCAN+rVV10", "program": "dft", "energy_above_hull_meV_per_atom": 0, "magnetic_order": "none"}, "notes_on_the_results": {"notes": ["A polar vibration is so soft that the coupling depends on small errors in the forces. The lowest polar one lies at 42 cm⁻¹, and its kinetic energy is 51% Te and 45% Hg. Adding (2.5 meV)² to the square of each vibration's energy changes the coupling by more than our limit of 8%.", "ε∞ is 8.28 and ε₀ is 11.9, and 1/ε∞ − 1/ε₀, as a mean over directions, is 0.0370. The longitudinal polar modes that screen most lie between 6 and 42 meV. One mean stands for them only roughly. Of all this, only ε∞ counts as a value.", "Electrons, at the zone-boundary point k = (0, 0, 1): the conductivity mass is 0.29, and α uses ⟨√m⟩² = 0.29. Summed over the polar modes, α is 0.59, and with a mean phonon of 18 meV the length √(ħ/2mω) is 26.8 Å. The polaron is bound by 10.9 meV, and its mass is 0.32. None of these numbers for the electrons counts as a value, since they rest on that soft vibration, and since in r²SCAN+rVV10 another valley at Γ, or a flat stretch of the band, lies within 0.05 eV of their edge, and the model leaves that out.", "Holes, at Γ: the conductivity mass is 0.50, and α uses ⟨√m⟩² = 0.50, over 2 bands. Summed over the polar modes, α is 0.78, and with a mean phonon of 18 meV the length √(ħ/2mω) is 20.6 Å. The polaron is bound by 14.2 meV, and its mass is 0.58. By direction and band, the masses run from about 0.12 to 2.6 or more, so one mass stands for them only roughly. None of these numbers for the holes counts as a value, since they rest on that soft vibration."]}, "run_times": {"this_property": ["r²SCAN+rVV10 finite-difference Γ-point phonons with their ground state (7 atoms, 75 k-points): 32 s on 16 vCPUs (AMD EPYC).", "r²SCAN DFPT permittivity and Born charges with their ground state (7 atoms, 75 k-points, 7×7×7 k-mesh for the density and further k-points of its own for the field's response): 97 s on 4 vCPUs (AMD EPYC 9R45).", "r²SCAN+rVV10 single point with band energies, 4 runs (7 atoms, 4×4×4 k-mesh): from 11 s (bands at 23 k-points) to 17 s (bands at 49 k-points) on 4 vCPUs (AMD EPYC), summing to 57 s.", "Together these used 19 vCPU-minutes."]}}